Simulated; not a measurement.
{"formula": "Co3RhSe8", "space_group": "C2/m", "property": "optical response and colour of a metal", "method": {"name": "r²SCAN+rVV10", "program": "dft", "known_error": "In our tests on 21 metals, its reflectance near 633 nm missed the measured one by 4 percentage points in the median, but by 19 to 28 in copper, TiN and AuAl₂, and in an earlier test by 38 in VN."}, "notes": ["The spectrum is that of independent particles, without local fields or spin–orbit coupling. The free electrons' damping isn't calculated, but taken as 0.1 eV. The transitions between bands are smeared by 0.1 eV, and their lifetimes, which would smooth peaks and dips, are left out.", "A reflectance is a flat surface's at normal incidence, and the colour is that of its mirror reflection in daylight. They and ε are means over polarisations. The film is free-standing and has that mean ε, and the sunlight is AM1.5G. The sphere is far smaller than the wavelength, and a value for a range is a mean over photon energy. The dip is the lowest clear local minimum from 390 to 750 nm, and its place is only rough.", "Local fields would change ε most for light polarised perpendicular to its layers.", "The lowest plasmon is taken as the first energy at which ε₁ rises through zero with an ε₂ under 2, or under 5 if that zero is sharp. The strongest peak of energy loss can lie far higher. Over 8 eV ε₁ often grazes zero, so the plasmon can be many eV wide, and another zero could have counted. Its energy hasn't been tested against measurement."], "structure": {"cell": {"a": 10.276, "b": 7.004, "c": 7.948, "beta": 130.32}, "sites": [["Co", "2a", 0, 0, 0], ["Co", "4f", 0.25, 0.25, 0.5], ["Rh", "2b", 0, 0.5, 0], ["Se", "4i", 0.0468, 0, 0.3335], ["Se", "4i", 0.4514, 0, 0.6547], ["Se", "8j", 0.2114, 0.2411, 0.1727]], "relaxed_in": "r²SCAN+rVV10", "starting_structure": "a calculated one from the Alexandria database"}, "values": {"unscreened_plasma_energy_of_free_electrons_eV": 3.79, "least_unscreened_plasma_energy_over_polarisations_eV": 2.89, "polarisation_of_plasmon_and_onset": "in the direction in which the crystal conducts best", "lowest_plasmon_eV": 21.6, "interband_onset_eV": null, "reflectance_percent": {"450 nm": 50, "550 nm": 50, "633 nm": 48, "650 nm": 47}, "permittivity_at_633_nm": {"ε1": 3.1, "ε2": 17}, "dip_in_reflectance": {"wavelength_nm": 690, "reflectance_percent": 46}, "interband_ε2": {"0.5 eV": 37, "0.75 eV": 26, "1 eV": 27, "1.25 eV": 22, "1.5 eV": 17, "2 eV": 17, "3 eV": 11, "5 eV": 6.2}, "colour_CIELAB": {"L*": 76, "a*": 0, "b*": 0, "C*": 0}, "sunlight_absorbed_by_an_opaque_piece_percent": 45, "daylight_through_a_10_nm_film_percent": 27, "width_of_hyperbolic_range_eV": 0.0, "absorption_of_a_small_sphere_in_water_um2_per_um3": {"400 to 700 nm": 17, "700 to 1350 nm": 7.0}, "mean_interband_ε2_from_800_to_2500_nm": 25}, "ground_state": {"method": "r²SCAN+rVV10", "program": "dft", "energy_above_hull_meV_per_atom": 68, "magnetic_order": "none"}, "notes_on_the_results": {"notes": ["The free electrons' plasma energy is 3.79 eV (4.2 nearly perpendicular to the ab plane, 4.1 along b and 2.9 at 6° from a). The plasmon is given for light polarised in the direction in which the crystal conducts best. That polarisation's ε₁ first rises through zero at 1.68 eV, but with an ε₂ of 14 that is too damped to count as a plasmon. The lowest zero that is sharp, or has little loss, is the plasmon at 21.60 eV.", "For light polarised in the direction in which the crystal conducts best, the ε₂ of the transitions between bands is already over 1 at 0.3 eV, the lowest energy that is looked at, so no onset is given. A clear window, in which it stays under 1 just above the plasmon, is looked for only where the plasmon lies under 5 eV.", "At 633 nm, depending on the polarisation, the reflectance runs from 43 to 50%, a contrast of 7 points.", "The absorption of a small sphere of it in water has no strong, clear peak between 0.5 and 5 eV, but rises to 77 μm² per μm³ by 5 eV. The sphere's plasmon needs ε₁ near −3.5 and a small ε₂.", "From 2.20 eV to 4.51 eV, ε₁ is negative for one polarisation and positive for another, and that is the widest of several such stretches. But to count as hyperbolic it has to be larger in size than ε₂ in both, and no such range is 0.05 eV wide. Within that stretch it comes nearest at 4.00 eV, where ε is −3.3 + 7.6i along b and 6.1 + 8.8i along a."]}, "run_times": {"this_property": ["r²SCAN+rVV10 single point with independent-particle optics (12 atoms, 294 k-points, 184 bands, k·p interpolation between the k-points): 79 s on 16 vCPUs (AMD EPYC)."]}}